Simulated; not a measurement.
{"formula": "CdAlBO4", "space_group": "I-4", "property": "refractive index and optical absorption", "method": {"name": "r²SCAN by independent particles, moved to HSE06's gap, without excitons, local fields, phonons or spin–orbit coupling", "program": "dft", "known_error": "In our tests on 54 crystals with direct gaps over 1.2 eV, it missed the refractive index measured below the gap by 3% on average, while Abbe numbers were about a quarter too high, and absorption near the edge was often only half the measured."}, "notes": ["The remaining notes are on the crystal's structure and ground state.", "The gap in r²SCAN is typically 20 to 30% too narrow, by our tests."], "structure": {"cell": {"a": 4.751, "c": 7.016}, "sites": [["Cd", "2a", 0, 0, 0], ["Al", "2b", 0, 0, 0.5], ["B", "2c", 0, 0.5, 0.25], ["O", "8g", 0.1382, 0.2812, 0.3664]], "relaxed_in": "r²SCAN", "starting_structure": "a calculated one, made by putting other elements into a structure from the Materials Project or the Crystallography Open Database and relaxing it with the learned potential PET-OMat"}, "values": {"refractive_index_at_long_wavelengths": 1.71, "electronic_permittivity": 2.91, "refractive_index_at_589_nm": 1.73, "refractive_index_at_589_nm_by_polarisation": {"across c": 1.73, "along c": 1.72}, "birefringence_at_long_wavelengths": 0.01, "birefringence_at_589_nm": 0.01, "abbe_number": 54, "onset_of_direct_absorption_at_1_per_μm_eV": 5.41, "onset_above_band_gap_eV": 0.56, "onset_of_direct_absorption_at_10_per_μm_eV": 6.16, "direct_absorption_at_589_nm_per_μm": 0, "efficiency_of_an_ideal_solar_cell_0.5_μm_thick_by_direct_absorption_percent": 0.0}, "ground_state": {"method": "r²SCAN", "program": "dft", "energy_above_hull_meV_per_atom": 15, "magnetic_order": "none"}, "notes_on_the_results": {"notes": ["Every transition is moved up by 1.18 eV, which makes the least direct gap 5.31 eV, as in HSE06. The band gap in HSE06 is 4.85 eV, and without phonons nothing is absorbed between the two.", "The transition across r²SCAN's least direct gap, at Γ, is weak: its Kane energy 2|p|²/m is 0.99 eV, as a mean over polarisations (1.5 across c and 0.00 along c). That is summed over the 2 transitions within about 0.03 eV of the lowest. The first transition at that point whose mean Kane energy is 1 eV or more lies 0.13 eV higher.", "The polarisations' onsets lie close together: their spread, from where one reaches 1 per μm to where all do, is 0.07 eV.", "Up to 12 eV, the mean ε₂, smoothed by 0.1 eV, has peaks of 2.1 at 8.2 eV and 3.2 at 11.7 eV.", "The onsets share the error of HSE06's gap. In our tests on crystals other than halides to which it gave 4 to 6 eV, HSE06 missed 14 measured band gaps by 0.4 eV on average, nearly always too narrow, and 28 edges of absorption by as much, either way."]}, "run_times": {"this_property": ["HSE06 single point (7 atoms, 4×4×4 k-mesh): 8 s on 16 vCPUs (Intel Xeon).", "r²SCAN single point with independent-particle optics (7 atoms, 6×6×6 k-mesh, 45 bands, k·p interpolation between the k-points): 20 s on 4 vCPUs (Intel Xeon).", "r²SCAN single point with independent-particle optics (7 atoms, 6×6×6 k-mesh, 1 k-point for the optics, 12 empty bands): 10 s on 4 vCPUs (Intel Xeon).", "Together these used 4.1 vCPU-minutes."]}}